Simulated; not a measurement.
{"formula": "CsCeSiSe4", "space_group": "P2_12_12_1", "property": "band gap", "method": {"name": "HSE06, without phonons or spin–orbit coupling", "program": "dft", "known_error": "We have no test on such magnets, and in our tests on 44 magnetic insulators of 3d metals HSE06 missed the measured gap by 0.7 eV on average."}, "notes": ["The least direct gap is taken within one spin.", "Coordinates of k are in the reciprocal axes of the conventional cell.", "The remaining notes are on the crystal's structure and ground state.", "r²SCAN leaves the 4f electron of trivalent Ce at the Fermi level, which can make an insulator a metal. A partly filled 4f shell has several states in r²SCAN, and a calculation can end in one that is up to 0.1 eV per atom above the lowest.", "r²SCAN+rVV10 can choose the wrong magnetic order, or give one to a crystal that really has none."], "caution": "The crystal's structure or ground state is in some doubt; see the notes after the results.", "structure": {"cell": {"a": 6.703, "b": 7.066, "c": 18.278}, "sites": [["Cs", "4a", -0.0024, 0.0081, 0.0329], ["Ce", "4a", 0.2084, 0.5198, 0.7256], ["Si", "4a", 0.214, 0.0169, 0.3383], ["Se", "4a", 0.0519, 0.5135, 0.087], ["Se", "4a", 0.067, 0.7438, 0.8604], ["Se", "4a", 0.1037, 0.2525, 0.8533], ["Se", "4a", 0.1228, 0.0594, 0.2196]], "relaxed_in": "r²SCAN+rVV10", "starting_structure": "a calculated one from the Materials Project"}, "values": {"band_gap_eV": 3.07, "gap_type": "indirect", "valence_top_at": "Γ", "conduction_bottom_at": "zone-boundary point k = (0.5, 0, 0.5)", "least_direct_gap_eV": 3.17, "least_direct_gap_at": "zone-boundary point k = (0.5, 0, 0)"}, "ground_state": {"method": "r²SCAN+rVV10", "program": "dft", "energy_above_hull_meV_per_atom": 0, "band_gap_eV": 0.97, "magnetic_order": "ferromagnetic", "kind_of_order_is_decided_in_this_method": false}, "notes_on_the_results": {"notes": ["Both edges belong to the majority spin.", "The remaining notes are on the crystal's structure and ground state.", "The magnetic order is undecided, since the lowest states are too close to rank with confidence."]}, "run_times": {"this_property": ["HSE06 single point with band energies (28 atoms, 12 k-points, bands at 7 k-points, spin-polarised): 2.2 h on 32 vCPUs (AMD EPYC)."]}}